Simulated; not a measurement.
{"formula": "Ca2La3Pd4", "space_group": "P2_1/c", "property": "plasma frequency and Fermi velocity", "method": {"name": "r²SCAN", "program": "The DFT code and BoltzTraP2 26.3.1", "known_error": "In our tests on 28 metals, its plasma frequencies missed the measured ones by 13% in the median and were mostly too high, most of all in the magnets Fe and FeSn, at 1.7 and 2.6 times the measured."}, "notes": ["BoltzTraP2 interpolated the bands from 2483 irreducible k-points. The sums over the Fermi surface are at 300 K, without spin–orbit coupling. The plasma frequency is Drude's, unscreened. All electrons are taken to have one mean free path λ, which isn't calculated. Correlations that make electrons heavier are left out."], "structure": {"cell": {"a": 8.042, "b": 7.951, "c": 7.846, "beta": 108.98}, "sites": [["Ca", "4e", 0.3048, 0.1805, 0.4166], ["La", "2a", 0, 0, 0], ["La", "4e", 0.2648, 0.6634, 0.2463], ["Pd", "4e", 0.0043, 0.6256, 0.8748], ["Pd", "4e", 0.408, 0.5346, 0.6279]], "relaxed_in": "r²SCAN", "starting_structure": "a calculated one from the Alexandria database"}, "values": {"plasma_frequency_eV": 2.08, "rms_fermi_velocity_1e5_m_per_s": 2.61, "resistivity_times_mean_free_path_1e-16_ohm_m2": 31.8, "lowest_plasma_frequency_eV": 2.03, "highest_plasma_frequency_eV": 2.17, "resistivity_times_mean_free_path_along_best_axis_1e-16_ohm_m2": 29.6, "resistivity_times_mean_free_path_along_worst_axis_1e-16_ohm_m2": 34.0}, "ground_state": {"method": "r²SCAN", "program": "dft", "energy_above_hull_meV_per_atom": 29, "magnetic_order": "none"}, "notes_on_the_results": {"notes": ["The plasma frequency is 2.17 eV along b, 2.05 at 11° from the normal to the bc plane and 2.03 at 11° from c, with a root mean square of 2.08. On their own k-mesh, these sums have 0.64 states per eV and atom at the Fermi level.", "The resistivity times λ is 29.6 × 10⁻¹⁶ Ω m² along b, 32.2 at 15° from a and 34.0 at 15° from the normal to the ab plane, with a harmonic mean of 31.8."]}, "run_times": {"this_property": ["r²SCAN single point with band energies, 13 runs (18 atoms, 90 k-points): from 38 s (bands at 52 k-points) to 4.0 min (bands at 620 k-points) on 16 vCPUs (Intel Xeon), summing to 34 min.", "BoltzTraP2, band interpolation and Boltzmann transport, 5 runs (18 atoms): from 3 s (8 bands, 52 irreducible k-points) to 30 s (9 bands, 2,483 irreducible k-points) on 4 vCPUs (AMD EPYC), summing to 46 s.", "Together these used 9.0 vCPU-hours."]}}